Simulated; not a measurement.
{"formula": "Ag2PbTiF8", "space_group": "P2/m", "property": "refractive index and optical absorption", "method": {"name": "r²SCAN by independent particles, moved to HSE06's gap, without excitons, local fields, phonons or spin–orbit coupling", "program": "dft", "known_error": "In our tests on 54 crystals with direct gaps over 1.2 eV, it missed the refractive index measured below the gap by 3% on average, while Abbe numbers were about a quarter too high, and absorption near the edge was often only half the measured."}, "notes": ["If p, d or f levels of Pb form a band edge, spin–orbit coupling mixes them, which can brighten a weak or forbidden transition, though not one that parity forbids, and can shrink the spread between polarisations.", "The onsets share the error of HSE06's gap. In our tests on nine compounds of Cu with an early transition metal, HSE06 was usually too wide, by 0.3 eV on average, and in two such oxides of Ag it was within 0.25.", "In our tests on five halides of Tl or Pb, HSE06's gap with the coupling was 0.4 to 1.0 eV narrower than the measured one.", "Coordinates of k are in the reciprocal axes of the conventional cell.", "The remaining notes are on the crystal's structure and ground state.", "r²SCAN puts Cu's and Ag's filled d levels too high, so such a compound's gap is typically 1 to 2 eV too narrow, and can close."], "caution": "Some of these results are doubtful; see the notes after them.", "structure": {"cell": {"a": 4.399, "b": 7.411, "c": 5.56, "beta": 96.06}, "sites": [["Ag", "2i", 0, 0.254, 0], ["Pb", "1g", 0.5, 0, 0.5], ["Ti", "1h", 0.5, 0.5, 0.5], ["F", "2m", 0.0014, 0, 0.2576], ["F", "2n", 0.1403, 0.5, 0.292], ["F", "4o", 0.376, 0.3108, 0.6964]], "relaxed_in": "r²SCAN", "starting_structure": "a calculated one from the Alexandria database"}, "values": {"refractive_index_at_long_wavelengths": 1.73, "electronic_permittivity": 3.0, "refractive_index_at_589_nm": 1.77, "refractive_index_at_589_nm_by_polarisation": {"at 39° from a": 1.73, "along b": 1.77, "at 45° from c": 1.81}, "birefringence_at_long_wavelengths": 0.068, "birefringence_at_589_nm": 0.08, "abbe_number": 26, "onset_of_direct_absorption_at_1_per_μm_eV": 3.66, "onset_above_band_gap_eV": 0.14, "onset_of_direct_absorption_at_10_per_μm_eV": 3.88, "direct_absorption_at_589_nm_per_μm": 0, "efficiency_of_an_ideal_solar_cell_0.5_μm_thick_by_direct_absorption_percent": 0.6}, "ground_state": {"method": "r²SCAN", "program": "dft", "energy_above_hull_meV_per_atom": 53, "magnetic_order": "none"}, "notes_on_the_results": {"notes": ["Every transition is moved up by 1.54 eV, which makes the least direct gap 3.61 eV, as in HSE06. The band gap in HSE06 is 3.52 eV, and without phonons nothing is absorbed between the two.", "The transition across r²SCAN's least direct gap, at the zone-boundary point k = (0.5, 0.5, −0.5), is weak: its Kane energy 2|p|²/m is 0.03 eV, as a mean over polarisations. No transition at that point up to 3.0 eV higher has a mean Kane energy of 1 eV.", "Some polarisation reaches 1 per μm at 3.62 eV, and at 3.94 eV all of them do, a spread of 0.32 eV. The first polarisation lies perpendicular to the ab plane and the last at 40° from a, 52° apart. In between, the strongest absorption falls back to 1.5 per μm, at 3.78 eV.", "Up to 11 eV, the mean ε₂, smoothed by 0.1 eV, has 5 peaks, of which the lowest in energy and the most prominent are 0.90 at 3.9 eV, 0.93 at 4.9 eV, 0.78 at 5.9 eV and 3.0 at 8.2 eV.", "Spin–orbit coupling, which is left out, narrows the least direct gap by 0.09 eV, and may move the onsets by as much."]}, "run_times": {"this_property": ["HSE06 single point with band energies (12 atoms, 48 k-points, bands at 6 k-points): 24 s on 16 vCPUs (Intel Xeon).", "r²SCAN single point with independent-particle optics (12 atoms, 90 k-points, 104 bands, k·p interpolation between the k-points): 74 s on 4 vCPUs (Intel Xeon).", "r²SCAN single point with independent-particle optics (12 atoms, 90 k-points, 1 k-point for the optics, 23 empty bands): 29 s on 4 vCPUs (Intel Xeon).", "Together these used 13 vCPU-minutes."]}}